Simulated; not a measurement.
{"formula": "KFe(SO4)2", "space_group": "C2/m", "property": "infrared spectrum", "method": {"name": "r²SCAN+U (U = 2.5 eV on Fe), from the harmonic vibrations at Γ and the Born charges, with those charges from Berry phases, and with the electronic permittivity in HSE06", "program": "dft", "known_error": "In our tests of r²SCAN on 200 measured infrared and Raman lines of 41 crystals, half of the frequencies were within 1.6% and nine in ten within 7%, soft ones worst, but no intensity was compared with a measurement; none of those tests was on a magnet."}, "notes": ["In our tests HSE06's electronic permittivity was 5% below the measured one in MnO, and 7 to 25% below PBEsol+U's in four oxides.", "By symmetry, the optical modes are 9Ag + 6Bg, seen in Raman spectra alone; and 7Au + 11Bu, seen in infrared spectra alone.", "Only a few kinds of bond are examined in naming a mode's motion, so it may also stretch others.", "The magnetic order has less symmetry than the atoms, and the modes are averaged over its domains, so any splitting that it causes is left out.", "The lines are at their harmonic, transverse frequencies. Stability away from Γ wasn't calculated. Intensities are areas, averaged over directions and for a mole of the formula as it's written. A relative one has the largest as 100, and is null where symmetry forbids the line. Brackets give the direction of the field that is absorbed. Only the main shares of the kinetic energy are given.", "The remaining notes are on the crystal's structure and ground state.", "In our tests on oxides, the gap in r²SCAN with a U missed measured ones by 0.5 eV on average, and was about as often too wide as too narrow.", "r²SCAN+U can choose the wrong magnetic order, or give one to a crystal that really has none."], "values": {"infrared_active_lines": 18, "strongest_line_cm-1": 1009, "its_intensity_km_per_mol": 3086, "total_intensity_km_per_mol": 9942, "highest_polar_longitudinal_frequency_cm-1": 1286, "lines": [{"frequency_cm-1": 65, "symmetry": "Bg", "relative_intensity": null, "raman_active": true, "kinetic_energy": "O 100%", "motion": "turns SO₄ groups"}, {"frequency_cm-1": 81, "symmetry": "Au (∥ b)", "relative_intensity": 1, "raman_active": false, "kinetic_energy": "K 66%, O 30%"}, {"frequency_cm-1": 81, "symmetry": "Bu (⊥ b)", "relative_intensity": 0, "raman_active": false, "kinetic_energy": "K 84%"}, {"frequency_cm-1": 110, "symmetry": "Au (∥ b)", "relative_intensity": 0, "raman_active": false, "kinetic_energy": "O 72%, K 19%", "motion": "turns SO₄ groups"}, {"frequency_cm-1": 138, "symmetry": "Bu (⊥ b)", "relative_intensity": 3, "raman_active": false, "kinetic_energy": "O 47%, K 44%"}, {"frequency_cm-1": 139, "symmetry": "Ag", "relative_intensity": null, "raman_active": true, "kinetic_energy": "O 79%, S 21%", "motion": "shifts SO₄ groups"}, {"frequency_cm-1": 162, "symmetry": "Ag", "relative_intensity": null, "raman_active": true, "kinetic_energy": "O 71%, S 29%", "motion": "shifts SO₄ groups"}, {"frequency_cm-1": 164, "symmetry": "Bg", "relative_intensity": null, "raman_active": true, "kinetic_energy": "O 72%, S 28%", "motion": "shifts SO₄ groups"}, {"frequency_cm-1": 173, "symmetry": "Bu (⊥ b)", "relative_intensity": 2, "raman_active": false, "kinetic_energy": "O 46%, K 43%"}, {"frequency_cm-1": 197, "symmetry": "Au (∥ b)", "relative_intensity": 7, "raman_active": false, "kinetic_energy": "O 78%, Fe 20%", "motion": "turns SO₄ groups"}, {"frequency_cm-1": 228, "symmetry": "Bg", "relative_intensity": null, "raman_active": true, "kinetic_energy": "O 99%", "motion": "turns SO₄ groups"}, {"frequency_cm-1": 245, "symmetry": "Bu (⊥ b)", "relative_intensity": 21, "raman_active": false, "kinetic_energy": "Fe 72%, O 22%"}, {"frequency_cm-1": 251, "symmetry": "Au (∥ b)", "relative_intensity": 21, "raman_active": false, "kinetic_energy": "O 53%, Fe 46%"}, {"frequency_cm-1": 305, "symmetry": "Ag", "relative_intensity": null, "raman_active": true, "kinetic_energy": "O 83%, S 17%"}, {"frequency_cm-1": 363, "symmetry": "Bu (⊥ b)", "relative_intensity": 8, "raman_active": false, "kinetic_energy": "Fe 63%, O 32%", "motion": "stretches Fe–O"}, {"frequency_cm-1": 432, "symmetry": "Bu (⊥ b)", "relative_intensity": 2, "raman_active": false, "kinetic_energy": "O 98%", "motion": "bends SO₄ groups"}, {"frequency_cm-1": 436, "symmetry": "Ag", "relative_intensity": null, "raman_active": true, "kinetic_energy": "O 100%", "motion": "bends SO₄ groups"}, {"frequency_cm-1": 462, "symmetry": "Au (∥ b)", "relative_intensity": 4, "raman_active": false, "kinetic_energy": "O 98%", "motion": "bends SO₄ groups"}, {"frequency_cm-1": 473, "symmetry": "Bg", "relative_intensity": null, "raman_active": true, "kinetic_energy": "O 100%", "motion": "bends SO₄ groups"}, {"frequency_cm-1": 573, "symmetry": "Bu (⊥ b)", "relative_intensity": 6, "raman_active": false, "kinetic_energy": "O 73%, S 26%", "motion": "bends SO₄ groups"}, {"frequency_cm-1": 585, "symmetry": "Ag", "relative_intensity": null, "raman_active": true, "kinetic_energy": "O 74%, S 26%", "motion": "bends SO₄ groups"}, {"frequency_cm-1": 597, "symmetry": "Bg", "relative_intensity": null, "raman_active": true, "kinetic_energy": "O 70%, S 30%", "motion": "bends SO₄ groups"}, {"frequency_cm-1": 606, "symmetry": "Au (∥ b)", "relative_intensity": 1, "raman_active": false, "kinetic_energy": "O 68%, S 28%", "motion": "bends SO₄ groups"}, {"frequency_cm-1": 658, "symmetry": "Ag", "relative_intensity": null, "raman_active": true, "kinetic_energy": "O 79%, S 21%", "motion": "bends SO₄ groups"}, {"frequency_cm-1": 664, "symmetry": "Bu (⊥ b)", "relative_intensity": 5, "raman_active": false, "kinetic_energy": "O 70%, S 26%", "motion": "bends SO₄ groups"}, {"frequency_cm-1": 1001, "symmetry": "Bg", "relative_intensity": null, "raman_active": true, "kinetic_energy": "O 58%, S 42%", "motion": "stretches S–O antisymmetrically"}, {"frequency_cm-1": 1006, "symmetry": "Bu (⊥ b)", "relative_intensity": 26, "raman_active": false, "kinetic_energy": "O 86%", "motion": "stretches S–O"}, {"frequency_cm-1": 1009, "symmetry": "Au (∥ b)", "relative_intensity": 100, "raman_active": false, "kinetic_energy": "O 56%, S 44%", "motion": "stretches S–O antisymmetrically"}, {"frequency_cm-1": 1016, "symmetry": "Ag", "relative_intensity": null, "raman_active": true, "kinetic_energy": "O 82%, S 18%", "motion": "stretches S–O"}, {"frequency_cm-1": 1056, "symmetry": "Bu (⊥ b)", "relative_intensity": 72, "raman_active": false, "kinetic_energy": "O 72%, S 28%", "motion": "stretches S–O"}, {"frequency_cm-1": 1058, "symmetry": "Ag", "relative_intensity": null, "raman_active": true, "kinetic_energy": "O 77%, S 23%", "motion": "stretches S–O"}, {"frequency_cm-1": 1214, "symmetry": "Bu (⊥ b)", "relative_intensity": 45, "raman_active": false, "kinetic_energy": "O 58%, S 42%", "motion": "stretches S–O antisymmetrically"}, {"frequency_cm-1": 1280, "symmetry": "Ag", "relative_intensity": null, "raman_active": true, "kinetic_energy": "O 56%, S 44%", "motion": "stretches S–O antisymmetrically"}]}, "structure": {"cell": {"a": 8.153, "b": 5.19, "c": 7.867, "beta": 95.31}, "sites": [["K", "2a", 0, 0, 0], ["Fe", "2c", 0, 0, 0.5], ["S", "4i", 0.372, 0, 0.7025], ["O", "4i", 0.2398, 0, 0.5605], ["O", "4i", 0.3128, 0, 0.8702], ["O", "8j", 0.0232, 0.2676, 0.317]], "relaxed_in": "r²SCAN+U (U = 2.5 eV on Fe)", "starting_structure": "a measured one from the Crystallography Open Database"}, "ground_state": {"method": "r²SCAN+U", "program": "dft", "energy_above_hull_meV_per_atom": 0, "magnetic_order": "antiferromagnetic"}, "notes_on_the_results": {"notes": ["The Born charges, as means over directions and each element's atoms, are 1.28 for K, 3.90 for Fe, 4.14 for S and −1.68 for O. A line's dipole needn't follow from the mean Born charges, since their principal values run from 2.74 to 4.48 for Fe and from −3.40 to −0.82 for O."]}, "run_times": {"this_property": ["r²SCAN+U finite-difference Γ-point phonons with their ground state (24 atoms, 54 k-points, spin-polarised): 15 min on 16 vCPUs (AMD EPYC).", "r²SCAN+U single point with Berry-phase polarisation, 37 runs (24 atoms, 96 k-points, spin-polarised): 17 to 45 s each on 16 vCPUs, summing to 20 min.", "HSE06 single point (24 atoms, 16 k-points, spin-polarised): 39 s on 16 vCPUs (AMD EPYC).", "HSE06 DFPT permittivity and Born charges with their ground state (24 atoms, 16 k-points, further k-points of its own for the field's response, spin-polarised): 5.7 min on 32 vCPUs (AMD EPYC).", "Together these used 12 vCPU-hours."]}}